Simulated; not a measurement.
{"title": "Ge₂H₆(g) → GeH₃* + GeH₃*, at the two atoms of one dimer (bare Si and bare Si) on otherwise H-covered Si(001)-2×1, with one As atom in the nearest like top site that isn't bonded to the site", "sort": "dissociative adsorption", "process": "epitaxy on Si from the vapour, or its doping, pretreatment or contamination", "equation": "Ge₂H₆(g) → GeH₃* + GeH₃*", "surface": "H-covered Si(001)-2×1, with one As atom in the nearest like top site that isn't bonded to the site: rows of dimers, eight to a cell. Each dangling bond bears H, except on As and at the reacting site. The site is the two atoms of one dimer (Si and Si), which are bare. What it costs to uncover a site isn't counted. In the equation, * marks a group on the surface.", "molecules": ["digermane"], "series": [{"series": "dissociative adsorption, as a guest atom changes (reaction: Ge₂H₆(g) → GeH₃* + GeH₃*; crystal: Si; face: (001)-2×1; cover of the other sites: H; at the two atoms of one dimer (bare Si and bare Si))", "what_changes": "a guest atom", "here": "with one As atom in the nearest like top site that isn't bonded to the site"}, {"series": "dissociative adsorption, as the reaction changes (crystal: Si; face: (001)-2×1; cover of the other sites: H; a guest atom: with one As atom in the nearest like top site that isn't bonded to the site; at the two atoms of one dimer (bare Si and bare Si))", "what_changes": "the reaction", "here": "Ge₂H₆(g) → GeH₃* + GeH₃*"}], "method": {"slab": "The slab has 7 atomic layers, and was built at the bulk's r²SCAN+rVV10 lattice constants. Its lowest two layers are held, as is the underside's ending of H. The top's reconstruction and cover were chosen, and weren't tested against others. For this record DFT relaxed all but the 64 held atoms of the slab's 157 (Si₁₁₁AsH₄₅), in a periodic cell of 15.37 by 15.37 Å at 90° (2.36 nm²) that is 27.5 Å high.", "dft": "Plane-wave PAW DFT in our DFT code, with a cutoff of 510 eV (around which the plane waves fade out), the single k-point (0.25, 0.25), Gaussian smearing of 0.02 eV and a dipole correction. Each gas is one molecule in a box, at the same cutoff. Structures were converged on r²SCAN+rVV10's own forces, to 0.03 eV/Å unless a doubt says otherwise, by our optimiser, in which a learned potential only chooses the next point. Each energy is then a single point with a search for lower electronic states, magnetic ones included. The values in HSE06-D3(BJ), rev-vdW-DF2, RPBE and ωB97M-V are such single points on r²SCAN+rVV10's structures, and not those methods' own minima or saddles. RPBE has no dispersion term, so can put a state that dispersion binds, as it does a large adsorbed molecule, far too high.", "search": "Paths were searched with the potential PET-MAD (PET-MAD-S 1.6, learned from r²SCAN without spin), with D3(BJ) added. From 2 choices of reacting atoms it relaxed 383 poses with the bonds half made, tried to climb from 28 of them to saddles, and drove the bonds from 30 other starts, and found 32 paths, repeats included. 6 of the lowest paths were then tried in DFT. A path, or another reaction altogether, may exist.", "zero_point_terms": "They are harmonic, from the vibrations of 14 atoms at and around the reacting bonds, with all the others held. Each is for r²SCAN+rVV10's own states, and needn't suit a method whose value is between others.", "warnings": "The optimiser's points go through the program's interface for dynamics, which can warn of a trajectory's energy whenever the search jumps to an unrelated structure. A real change of electronic state at a given structure shows against its single point, and is then listed as a doubt."}, "known_errors": ["This sort of step missed our check against measurements. Against 3 measured activation energies of hydrides' and HCl's sticking on Si(001) and Ge(001), with zero-point terms added and the lowest of our mechanisms for each, r²SCAN+rVV10 was off by 0.33 eV on average (98% of their mean size), and too low in each. On the same structures the error was 0.26 eV (77%) in HSE06-D3(BJ), 0.21 eV (62%) in rev-vdW-DF2, 0.19 eV (57%) in RPBE. An apparent activation energy of sticking is only a rough measure of the saddle's energy from the gas.", "In 94 random steps of this kind, a second search with two to four times the tries found a path more than 0.1 eV lower, or one with no barrier, in 6, where barriers averaged 1.0 eV. Six slower ones hadn't ended, and neither search can find a mechanism that wasn't among its routes.", "On our structures, mostly of non-metals, VASP's single points repeated 133 of r²SCAN+rVV10's barriers to 0.008 eV on average (1% of their mean size), and 159 reaction energies to 0.012 eV (1%). A finer k-mesh moved such values by under 0.01 eV on average (under 1%), and by 0.17 eV at most.", "Energies are electronic ones, extrapolated to no smearing, with no zero-point, thermal or entropy terms and no spin–orbit coupling. They hold for this slab and coverage, and the slab's size wasn't varied for this case."], "reacting_bonds": {"where_the_product's_search_began": "GeH₃ goes to a surface Si atom and GeH₃ to the other", "bonds_to_form": ["Ge158–Si12", "Ge159–Si11"], "bonds_to_break": ["Ge158–Ge159"]}, "outcome": "No path for this step was found, so the barrier is unknown. One search ended thus: “The search hadn't ended after 540 DFT calculations.” The product is the lowest that a separate search with the potential found, relaxed by DFT.", "values": [{"quantity": "barrier", "definition": "No path was found.", "eV": null}, {"quantity": "adsorption energy", "definition": "The energy of the adsorbed complex less that of the reactants apart. It's negative where the gas binds, before it reacts. Only places near the reacting sites were searched.", "eV": {"r²SCAN+rVV10": -0.55, "HSE06-D3(BJ)": -0.74, "rev-vdW-DF2": -0.54, "RPBE": 0.21}, "agreement": "The slab's 3 methods with dispersion agree on the sign, and span 0.20 eV, or 36% of r²SCAN+rVV10's value. RPBE, without dispersion, has the opposite sign to r²SCAN+rVV10.", "zero_point_term_to_add_eV": {"r²SCAN+rVV10": 0.01}}, {"quantity": "reaction energy", "definition": "The energy of the surface after the step less that of the reactants apart. It's negative where the step releases energy.", "eV": {"r²SCAN+rVV10": -2.69, "HSE06-D3(BJ)": -2.9, "rev-vdW-DF2": -2.49, "RPBE": -1.88}, "agreement": "The slab's 3 methods with dispersion agree on the sign, and span 0.41 eV, or 15% of r²SCAN+rVV10's value. RPBE, without dispersion, has the same sign as r²SCAN+rVV10.", "zero_point_term_to_add_eV": {"r²SCAN+rVV10": 0.03}}], "notes": ["HSE06-D3(BJ)'s values are less sure, since the program warned of the surface before the step (dispersion reference change)."], "states": {"about": "All of these are r²SCAN+rVV10's, unless a key names another method. An atom's number is its place in the cell, and a bonded neighbour is any atom within about 1.3 times the sum of the covalent radii, which at a saddle can be a mere contact. Energies count from the surface before the step, with any arriving gas far away. Stiff vibrations are the harmonic ones above 1300 cm⁻¹, of the atoms around the reacting bonds alone. Bader's charges are left out where their basins were doubtful, and on a slab with covalent bonds between like atoms, where their signs can mislead. Löwdin's are on another scale, and are too positive by the electrons that their orbitals miss, as their mean shows. A slab's gap and edges are those of the whole thin slab at its k-points, surface states and underside included, so they aren't the material's own. Those points omit Γ, so they can overstate even the slab's gap, and serve only to compare states. Where a molecule has no bound empty level, its LUMO is a state of its box. The dipole is the whole cell's, and is positive where its positive end is on top.", "in_order": [{"state": "the surface before the step", "is": "a minimum", "bonded_neighbours_Å": {"Si11": "Si12 2.29, Si27 2.34, Si23 2.34", "Si12": "Si11 2.29, Si24 2.37, Si28 2.38"}, "loewdin_charges_e": {"Si11": 0.2, "Si12": -0.14, "mean of all atoms": 0.04}, "gap_eV": {"r²SCAN+rVV10": 1.13, "HSE06-D3(BJ)": 1.52}, "band_edges_from_the_vacuum_eV": {"r²SCAN+rVV10": {"highest_filled": -5.17, "lowest_empty": -4.03}, "HSE06-D3(BJ)": {"highest_filled": -5.35, "lowest_empty": -3.83}}, "dipole_e_Å": 0.09}, {"state": "the arriving gas", "is": "a molecule of Ge₂H₆", "lengths_Å": {"Ge158–Ge159": 2.4}, "stiff_vibrations_per_cm": [2136, 2141, 2145, 2146, 2155, 2156], "bonded_neighbours_Å": {"Ge158": "H165 1.52, H164 1.52, H163 1.52, Ge159 2.40", "Ge159": "H161 1.52, H162 1.52, H160 1.52, Ge158 2.40"}, "loewdin_charges_e": {"Ge158": 0.28, "Ge159": 0.28, "mean of all atoms": 0.04}, "homo_lumo_gap_eV": {"r²SCAN+rVV10": 6.99, "HSE06-D3(BJ)": 7.16}}, {"state": "the adsorbed complex", "is": "a minimum off the path, the lowest that was found with the gas whole, which may lie at another site", "energy_eV": -0.55, "lengths_Å": {"Ge158–Ge159": 2.4, "H164–Si11": 1.79, "Ge158–Si11": 3.22}, "stiff_vibrations_per_cm": [1747, 2138, 2148, 2160, 2168, 2174], "bonded_neighbours_Å": {"Si11": "H164 1.79, Si23 2.36, Si27 2.36, Si12 2.37", "Ge158": "H163 1.52, H165 1.52, H164 1.61, Ge159 2.40", "Ge159": "H160 1.52, H161 1.52, H162 1.52, Ge158 2.40", "H164": "Ge158 1.61, Si11 1.79"}, "loewdin_charges_e": {"Si11": 0.23, "Ge158": 0.39, "Ge159": 0.29, "H164": -0.07, "mean of all atoms": 0.04}, "gap_eV": {"r²SCAN+rVV10": 1.34, "HSE06-D3(BJ)": 1.76}, "dipole_e_Å": 0.49, "other_bonds_since_the_reactants": "Si11–H164 formed"}, {"state": "the surface after the step", "is": "a minimum", "energy_eV": -2.69, "lengths_Å": {"Ge158–Si12": 2.37, "Ge159–Si11": 2.38, "Ge158–Ge159": 4.15}, "stiff_vibrations_per_cm": [2117, 2119, 2128, 2132, 2134, 2137], "bonded_neighbours_Å": {"Si11": "Si23 2.37, Si27 2.37, Si12 2.41, Ge159 2.38", "Si12": "Si24 2.36, Si28 2.36, Si11 2.41, Ge158 2.37", "Ge158": "H164 1.53, H163 1.53, H165 1.53, Si12 2.37", "Ge159": "H162 1.53, H160 1.53, H161 1.53, Si11 2.38"}, "loewdin_charges_e": {"Si11": 0.04, "Si12": 0.04, "Ge158": 0.24, "Ge159": 0.24, "mean of all atoms": 0.04}, "gap_eV": {"r²SCAN+rVV10": 1.96, "HSE06-D3(BJ)": 2.41}, "band_edges_from_the_vacuum_eV": {"r²SCAN+rVV10": {"highest_filled": -5.41, "lowest_empty": -3.45}, "HSE06-D3(BJ)": {"highest_filled": -5.66, "lowest_empty": -3.24}}, "dipole_e_Å": 0.15}]}, "structures": {"about": "Positions in Å of the reacting groups and the atoms that hold them, with the vacuum along +z. The slab is periodic in its plane, so two bonded atoms may be printed a cell apart. The minima and saddles are r²SCAN+rVV10's.", "the surface before the step": "Si11 8.74 7.66 14.54; Si12 10.94 7.69 15.17; Si23 7.82 5.66 13.75; Si24 11.39 5.81 13.80; Si27 7.79 9.65 13.76; Si28 11.41 9.57 13.80", "the surface after the step": "Si11 8.39 7.65 14.98; Si12 10.80 7.69 14.99; Si23 7.83 5.72 13.74; Si24 11.40 5.77 13.76; Si27 7.79 9.60 13.77; Si28 11.41 9.61 13.76; Ge158 11.67 7.74 17.19; Ge159 7.53 7.57 17.19; H160 7.60 8.94 17.86; H161 6.06 7.13 17.15; H162 8.31 6.57 18.03; H163 10.92 8.76 18.04; H164 11.55 6.38 17.87; H165 13.15 8.14 17.16"}, "run_times": ["relaxations with the learned potential PET-MAD and D3(BJ) (157 atoms): 88 s on 8 vCPUs (AMD EPYC).", "search for the step's paths with the learned potential PET-MAD and D3(BJ), 2 runs (165 atoms): 5,540 to 5,911 s each on 16 vCPUs (AMD EPYC).", "r²SCAN+rVV10 relaxation in our DFT code, with the learned potential PET-MAD choosing the steps, 8 runs (157 to 165 atoms): 72 to 235 s each on 16 vCPUs (AMD EPYC, Intel Xeon).", "r²SCAN+rVV10 single point in our DFT code, with a search for lower electronic states, 8 runs (157 to 165 atoms): 154 to 277 s each on 16 vCPUs (AMD EPYC).", "r²SCAN+rVV10 relaxation of a molecule in our DFT code, with the learned potential PET-MAD choosing the steps (8 atoms): 21 s on 8 vCPUs (AMD EPYC).", "r²SCAN+rVV10 single point of a molecule in our DFT code, with a search for lower electronic states (8 atoms): 20 s on 8 vCPUs (AMD EPYC).", "r²SCAN+rVV10 search for saddles and their ends in our DFT code, with the learned potential PET-MAD choosing the steps, 2 runs (165 atoms): 7,910 to 10,168 s each on 16 vCPUs (AMD EPYC).", "search for the lowest product with the learned potential PET-MAD and D3(BJ) (165 atoms): 483 s on 16 vCPUs (AMD EPYC).", "rev-vdW-DF2 single point of a molecule in our DFT code, with a search for lower electronic states (8 atoms): 14 s on 8 vCPUs (AMD EPYC).", "RPBE single point of a molecule in our DFT code, with a search for lower electronic states (8 atoms): 6 s on 8 vCPUs (AMD EPYC).", "HSE06-D3(BJ) single point of a molecule in our DFT code, with a search for lower electronic states (8 atoms): 18 s on 8 vCPUs (AMD EPYC).", "rev-vdW-DF2 single point in our DFT code, with a search for lower electronic states, 4 runs (157 to 165 atoms): 110 to 152 s each on 16 vCPUs (AMD EPYC).", "RPBE single point in our DFT code, with a search for lower electronic states, 4 runs (157 to 165 atoms): 60 to 150 s each on 16 vCPUs (AMD EPYC, Intel Xeon).", "HSE06-D3(BJ) single point in our DFT code, with a search for lower electronic states, 3 runs (157 to 165 atoms): 23 to 29 s each on one H200.", "r²SCAN+rVV10 force constants by finite differences in our DFT code, 4 runs (157 to 165 atoms): 549 to 2,444 s each on 16 vCPUs (AMD EPYC, Intel Xeon Platinum 8488C).", "r²SCAN+rVV10 force constants by finite differences in our DFT code (8 atoms): 106 s on 8 vCPUs (AMD EPYC).", "ωB97M-V single point in our DFT code, with a search for lower electronic states (165 atoms): 84 s on one H200.", "HSE06-D3(BJ) single point in our DFT code, with a search for lower electronic states (165 atoms): 751 s on 16 vCPUs (AMD EPYC).", "a run of our DFT code that needed more memory (165 atoms): 873 s on 16 vCPUs (AMD EPYC).", "ωB97M-V single point in our DFT code, with a search for lower electronic states (165 atoms): 2,681 s on 32 vCPUs (Intel Xeon)."]}